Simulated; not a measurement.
{"formula": "Gd2VO4(PO4)", "space_group": "I-4m2", "property": "Bader charges", "method": {"name": "r²SCAN, with Bader's analysis of the density", "program": "our DFT code", "known_error": "In our tests on over 100 crystals, our DFT code's and VASP's mean charges of an element differed by 0.01 e in the median, and by about 0.3 e at most, in perchlorates, where our DFT code's match a calculation with all the electrons."}, "notes": ["Sites are numbered by element in the order of the structure's list, and are given only where an element's atoms differ by 0.05 e or more.", "A Bader charge is not an oxidation state: in a salt it's usually smaller, and in an alloy it also counts how the atoms share the space.", "Our own script averages the atoms' charges, and gives any maximum of the density on a bond between two like atoms of a non-metal or metalloid to those atoms.", "The remaining notes are on the crystal's structure and ground state.", "In a wide-gap oxide of Ti, V, Nb, Ta, Mo or W, the gap in r²SCAN is typically 0 to 15% below the measured edge of absorption, by our tests.", "r²SCAN can choose the wrong magnetic order, or give one to a crystal that really has none."], "caution": "The crystal's structure or ground state is in some doubt; see the notes after the results.", "structure": {"cell": {"a": 7.114, "c": 6.219}, "sites": [["Gd", "2a", 0, 0, 0], ["Gd", "2c", 0, 0.5, 0.25], ["V", "2b", 0, 0, 0.5], ["P", "2d", 0, 0.5, 0.75], ["O", "8i", 0.183, 0, 0.6762], ["O", "8i", 0.329, 0, 0.096]], "relaxed_in": "r²SCAN", "starting_structure": "a calculated one, made by putting other elements into a structure from the Materials Project or the Crystallography Open Database and relaxing it with the learned potential PET-OMat"}, "values": {"mean_charges_e": {"Gd": 2.27, "V": 2.28, "P": 3.86, "O": -1.33}, "charges_of_unlike_sites_e": {"O1": -1.12, "O2": -1.55}, "mean_basin_volumes_Å3": {"Gd": 13.9, "V": 7.3, "P": 2.8, "O": 14.9}}, "ground_state": {"method": "r²SCAN", "program": "our DFT code", "energy_above_hull_meV_per_atom": 6, "magnetic_order": "ferrimagnetic", "kind_of_order_is_decided_in_this_method": false}, "notes_on_the_results": {"notes": ["The remaining notes are on the crystal's structure and ground state.", "The magnetic order is undecided, since the lowest states are too close to rank with confidence. Its opposed Gd moments are equal, as in an antiferromagnet, and it counts as ferrimagnetic only because no symmetry relates their sites."]}, "run_times": {"this_property": ["Our DFT code, r²SCAN single point with Bader charges (12 atoms, 256 k-points, spin-polarised): 1.7 min on 4 vCPUs (Intel Xeon)."]}}